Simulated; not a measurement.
{"fragment": "Mo((CH3)3CN)2(N(CH3)2)2", "formula": "MoC12H30N4", "covered_by": "CH3*, 9 in the cell, or 5.4 a nm²", "face": "Mo(321)", "about": "Part of a network of reactions for the thermal atomic layer deposition of Mo on itself. The slab was cut from the crystal at rev-vdW-DF2's lattice (a = 3.149 Å), and is 8.2 Å thick, with its lowest 45% of atoms held. It has narrow (110) terraces, between close-packed steps. In rev-vdW-DF2's tests of this slab with Cl, CO and an adatom, a finer k-mesh than the energies' moved an energy of adsorption by up to 0.02 eV (0.9%), a wider cell (where the site was the same) by 0.010 eV (0.5%), and more held layers by 0.007 eV (0.4%), where the percentages are of those energies' mean size.", "method": "Plane-wave PAW DFT in our DFT code. rev-vdW-DF2 made the structures and vibrations, from starts that learned potentials proposed, and r²SCAN+rVV10, optB88-vdW and RPBE are single points on those structures. optB88-vdW is close kin to rev-vdW-DF2, so their agreement shows little. RPBE has no dispersion, so it binds large fragments too weakly, to the slab and to each other. A star marks what is adsorbed. Energies are electronic, with no zero-point energy unless they say so. PET-MAD ran with D3 dispersion. The slab is Mo99, with its lowest 45 atoms held, in a cell of 1.67 nm² by 32.5 Å, with a dipole correction. Its k-mesh is 2×2 shifted for structures and 2×2 shifted for energies, which are extrapolated from a Gaussian smearing of 0.2 eV. Each energy had a search for lower electronic states. rev-vdW-DF2's also tested for a magnet, and the other methods have spin only where it found one. In a bond or a structure the slab's atoms are marked (s) and the layer's (l), and z is from the slab's highest atom under the layer alone. Atoms count as bonded within 1.22 times the sum of their covalent radii plus 0.1 Å, and hollows of different stacking aren't told apart. Wavenumbers are with the slab held still, so by the reduced mass the stretch of a bond to one of its atoms is too low, by up to about half where that atom is much the lighter. The layer is held still too, so the stretch of a heavy atom's bond to one of its light atoms can be several times too low. The layer's copies are spectators, and whatever the equation names is added to them. Every structure has that same count, which stay whole on the slab but are arranged anew, and its energy is taken against the layer alone, as its own search arranged it, which needn't be the lowest way. What is added can squeeze the spectators into the rest of a small cell, which can cost more than on a wide face at this coverage. Only a metal atom that is added, bare or in a complex, may bond to spectators, and not if one of its ligands is their like. Any other bond to one counts as another species, and so as another step. Whether such a layer would form, or last at a process's temperature, isn't tested here.", "the_layer_alone_in_rev-vdW-DF2": {"copies_by_their_bonds": {"C to 2 Mo": 5, "C to 3 Mo": 3, "C to 3 Mo; H to 1 Mo": 1}}, "known_errors": ["Against 9 binding energies of H, O and small molecules on Ru, Rh and Ir, derived from measurements, the mean absolute error was 0.33 eV (29% of the mean size) in rev-vdW-DF2, 0.49 (43%) in r²SCAN+rVV10, 0.33 (29%) in optB88-vdW and 0.29 (25%) in RPBE. In rev-vdW-DF2, all of them were too strong. RPBE's error is mostly that of NH₃ and two alkanes, which it binds too weakly or not at all. In rev-vdW-DF2, 7 differences between them of over 0.2 eV (0.61 on average) were 25% off, and 100% had the right sign. So rev-vdW-DF2 missed our pass mark (0.2 eV and 25%, with differences under 50% off and 85% right in sign). Trends between faces are barely tested. No measured case had a halogen, a precursor or a large ligand, or was on Mo or a compound.", "In all 26 whole reactions that were checked against tabulated enthalpies (of metal halides, carbonyls and RuO₄), all four methods put the way from the gaseous precursor to the film too far uphill, by a mean 1.6 to 1.9 eV a molecule (47% to 57% of the mean size). Their spread doesn't show this error, and how it's shared among the steps is unknown.", "That check is of clean faces. Among spectators only two values were checked, water's binding among O on Ru and CO's barrier to burning among O on Rh (with 0.44 of a layer, against the measured 0.5), and the mean absolute error was 0.18 eV (20% of the mean size) in rev-vdW-DF2, 0.33 (37%) in r²SCAN+rVV10, 0.18 (21%) in optB88-vdW and 0.27 (30%) in RPBE. These are too few for a pass.", "A lower arrangement may exist. A fragment that is no step's reactant has seldom had such a start.", "Of 161 random states and tops on covered faces, a search twice as long from another seed found one lower by over 0.1 eV for 29 (18%), by 1.12 eV at most, and only a higher one for 25. It found one for 1 of the 2 that had none.", "In 14 random cases with no spin in the narrower cells, VASP's r²SCAN+rVV10 gave the saddles' heights over their two ends within 0.008 eV of this program's on average (1.0% of their mean size), and 0.04 eV at worst."], "search": "The learned potential PET-MAD relaxed 56 starts, and then 32 changes to the lowest. The starts brought the free molecule down onto the layer or into a hole in it, or took its poses from the clean face, so a lower form may lie behind a barrier. One more had DFT's state on the clean face, held while the spectators settled. Some were set aside, as it broke up (5 starts). Another learned potential relaxed the lowest again. DFT relaxed 7 of the proposed structures. The given state is from one that was taken from the path of a step.", "reaction": "Mo((CH3)3CN)2(N(CH3)2)2(g) → Mo((CH3)3CN)2(N(CH3)2)2*", "its_energy_eV": {"covered": {"rev-vdW-DF2": -1.71, "r²SCAN+rVV10": -2.29, "optB88-vdW": -1.78, "RPBE": 3.73, "range": "6.02 eV, 253% of their mean size (0.58 eV without RPBE)", "signs": "differ, but only by RPBE's"}, "clean": {"rev-vdW-DF2": -4.97, "r²SCAN+rVV10": -5.71, "optB88-vdW": -4.96, "RPBE": -0.73}}, "rise_from_the_clean_face_eV": {"rev-vdW-DF2": 3.27, "r²SCAN+rVV10": 3.42, "optB88-vdW": 3.19, "RPBE": 4.46, "range": "1.27 eV, 35% of their mean size (0.23 eV without RPBE)", "signs": "agree"}, "entrance": "PET-MAD pressed the molecule through the layer onto the slab and lifted it off in several ways, and DFT relaxed only the highest point of the lowest one or two, with the height of its centre held and springs that keep its bonds from stretching far, which can raise it. A point whose layer then moved by over 0.8 Å is passed over, so the easiest way in may be lower. It lay 5.1 Å from the slab, and at -0.15 eV against the free molecule in rev-vdW-DF2. So no clear barrier over the gas was seen, but the potential may hide one further in.", "in_rev-vdW-DF2": {"bonded": "Mo to 3 Mo; N to 2 Mo (×2); N to 1 Mo", "bonded_on_the_clean_face": "Mo to 5 Mo; N to 1 Mo (×4); C to 1 Mo; H to 1 Mo", "bonds_to_the_slab_Å": {"Mo1–Mo(s)": [2.51, 2.67, 2.95], "N15–Mo(s)": [2.06, 2.3], "N29–Mo(s)": [2.07, 2.17], "N34–Mo(s)": [2.31]}, "own_bonds_Å": {"C2–C6": 1.53, "C6–C7": 1.53, "C6–C11": 1.54, "Mo1–N15": 2.18, "C6–N15": 1.52, "C16–C20": 1.54, "C20–C21": 1.54, "C20–C25": 1.55, "Mo1–N29": 2.17, "C20–N29": 1.51, "Mo1–N34": 2.18, "C30–N34": 1.46, "N34–C35": 1.46, "Mo1–N43": 2.01, "C39–N43": 1.44, "N43–C44": 1.46}, "bader_charge_e": -1.6, "bader_charges_e": {"Mo1": 1.22, "C2": 0.02, "C6": 0.32, "C7": 0.01, "C11": 0.01, "N15": -1.16, "C16": 0.01, "C20": 0.32, "C21": -0.04, "C25": 0.02, "N29": -1.17, "C30": 0.29, "N34": -1.1, "C35": 0.33, "C39": 0.33, "N43": -1.06, "C44": 0.33}, "work_function_eV": {"the_layer_alone": 3.74, "with_it": 3.25}, "wavenumbers_cm-1": "63 78 81 89 101 108 127 138 146 154 161 173 182 186 195 196 202 213 222 226 235 245 250 255 265 279 294 304 309 313 321 330 352 354 379 385 404 409 427 434 453 487 493 496 521 524 538 544 592 746 754 832 844 892 893 896 907 924 938 945 948 992 1002 1003 1010 1029 1033 1051 1076 1095 1118 1133 1136 1139 1153 1183 1187 1192 1204 1207 1218 1325 1331 1335 1340 1362 1365 1370 1372 1381 1390 1397 1401 1403 1404 1415 1418 1421 1423 1425 1428 1433 1438 1441 1447 1449 1454 1456 1459 1471 1476 2698 2815 2829 2852 2884 2886 2895 2897 2899 2927 2943 2943 2948 2952 2957 2968 2971 2975 2985 3014 3016 3023 3023 3044 3055 3058 3065 3070 3081 3111", "to_the_nearest_spectators_Å": ["H37–H(l) 1.79", "H40–H(l) 1.86", "H14–H(l) 2.02"], "structure_Å": "Mo1 0.00 0.00 1.64; C2 0.39 2.02 4.31; H3 0.65 0.95 4.31; H4 -0.69 2.13 4.36; H5 0.81 2.46 5.22; C6 0.99 2.73 3.09; C7 2.51 2.70 3.25; H8 2.97 3.29 2.44; H9 2.82 3.15 4.21; H10 2.90 1.67 3.20; C11 0.58 4.21 3.19; H12 -0.50 4.37 3.12; H13 0.91 4.60 4.17; H14 1.08 4.81 2.42; N15 0.67 2.07 1.75; C16 -2.93 2.67 3.15; H17 -3.43 3.18 2.32; H18 -3.51 2.87 4.06; H19 -1.94 3.10 3.28; C20 -2.90 1.15 2.89; C21 -4.35 0.77 2.56; H22 -5.04 1.10 3.36; H23 -4.47 -0.32 2.46; H24 -4.69 1.27 1.63; C25 -2.50 0.40 4.19; H26 -1.44 0.13 4.20; H27 -3.08 -0.52 4.31; H28 -2.70 1.03 5.07; N29 -2.03 0.77 1.71; C30 -0.01 -3.09 1.81; H31 0.13 -3.30 2.89; H32 -0.44 -4.02 1.36; H33 0.95 -2.87 1.35; N34 -0.93 -1.98 1.60; C35 -2.04 -2.25 2.52; H36 -2.89 -1.58 2.33; H37 -2.37 -3.29 2.42; H38 -1.71 -2.13 3.57; C39 2.98 -0.69 2.41; H40 3.18 -0.05 1.55; H41 3.33 -1.70 2.12; H42 3.58 -0.37 3.29; N43 1.57 -0.70 2.68; C44 1.32 -1.35 3.96; H45 1.79 -0.77 4.79; H46 0.24 -1.43 4.18; H47 1.75 -2.37 4.00; Mo(s) -1.12 -1.48 -0.65; Mo(s) 1.17 -0.17 -0.76; Mo(s) -0.93 1.77 0.13; Mo(s) 1.65 2.71 0.05; Mo(s) -3.10 0.20 0.04; H(l) -3.53 -3.46 1.07; H(l) 4.55 1.19 1.36; H(l) 1.42 5.16 0.46"}, "doubts": ["Some of these results are doubtful; see the notes after them."], "notes_on_the_results": {"doubts": ["In rev-vdW-DF2 1 of 7 starts of Mo((CH3)3CN)2(N(CH3)2)2* didn't stay as they were. The lowest of those became Mo((CH3)3CN)(N(CH3)2)2* + (CH3)3CN*, 0.29 eV above the given state, which may be short-lived.", "In rev-vdW-DF2 3 of 7 starts of Mo((CH3)3CN)2(N(CH3)2)2* on the clean face didn't stay as they were. The lowest of those became Mo((CH3)3CN)2(N(CH3)2)* + N(CH3)2*, 1.67 eV below the given state, which may be short-lived."]}, "run_times": ["a search for a fragment's layers with the learned potential PET-MAD (207 atoms): 4,960 s on 16 vCPUs (AMD EPYC).", "anneals by molecular dynamics, and relaxations with a learned potential, and not DFT (135 atoms): 32 s on one shared H100.", "relaxations with a learned potential, and not DFT, 2 runs (135 to 182 atoms): 1 to 3 s each on one shared H100.", "rev-vdW-DF2 relaxation of a slab in our DFT code, 12 runs (135 to 182 atoms): 162 to 2,127 s each on 16 vCPUs (AMD EPYC, Intel Xeon).", "rev-vdW-DF2 single point on a slab in our DFT code, with a search for lower electronic states, 7 runs (135 to 182 atoms): 95 to 2,528 s each on 16 vCPUs (AMD EPYC, Intel Xeon).", "a search for a fragment's poses with the learned potential PET-MAD (146 atoms): 4,624 s on 16 vCPUs (Intel Xeon).", "a search for a fragment's poses among spectators with the learned potential PET-MAD (182 atoms): 2,999 s on 16 vCPUs (Intel Xeon).", "a search for spectators' places around a held fragment with the learned potential PET-MAD (182 atoms): 356 s on 16 vCPUs (Intel Xeon).", "r²SCAN+rVV10 single point on a slab in our DFT code, with a search for lower electronic states, 4 runs (135 to 182 atoms): 344 to 1,425 s each on 16 vCPUs (AMD EPYC, Intel Xeon).", "optB88-vdW single point on a slab in our DFT code, with a search for lower electronic states, 4 runs (135 to 182 atoms): 90 to 237 s each on 16 vCPUs (AMD EPYC, Intel Xeon).", "RPBE single point on a slab in our DFT code, with a search for lower electronic states, 4 runs (135 to 182 atoms): 69 to 177 s each on 16 vCPUs (AMD EPYC, Intel Xeon).", "rev-vdW-DF2 force constants of an adsorbate by finite differences in our DFT code, 8 runs (182 atoms): 1,687 to 6,927 s each on 16 vCPUs (AMD EPYC, Intel Xeon).", "rev-vdW-DF2 relaxation with a molecule's height held in our DFT code, with the learned potential PET-MAD choosing the steps, 2 runs (182 atoms): 482 to 850 s each on 16 vCPUs (AMD EPYC)."]}